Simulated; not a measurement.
{"formula": "HgIBr", "space_group": "Cmc2_1", "property": "refractive index and optical absorption", "method": {"name": "r²SCAN+rVV10 by independent particles, moved to HSE06's gap, without excitons, local fields, phonons or spin–orbit coupling", "program": "dft", "known_error": "In our tests on three crystals of molecules or rare-gas atoms the refractive index was 6 to 9% too high, partly because their relaxed cells are denser than the measured ones."}, "notes": ["If p, d or f levels of Hg and I form a band edge, spin–orbit coupling mixes them, which can brighten a weak or forbidden transition, though not one that parity forbids, and can shrink the spread between polarisations.", "The onsets rest on HSE06's gap, which is too narrow in such crystals, and leave out excitons, which lower a real edge and so take back much of that error, or reverse it. In our two tests, that gap lay 0.3 and 0.4 eV above the measured edge of absorption.", "The remaining notes are on the crystal's structure and ground state.", "In a crystal of molecules, the gap in r²SCAN+rVV10 was typically 35 to 45% narrower than by G₀W₀ in our tests.", "With spin–orbit coupling a gap in r²SCAN+rVV10 is usually too narrow, so it needn't be nearer the real one than the gap without."], "caution": "Some of these results are doubtful; see the notes after them.", "structure": {"cell": {"a": 4.548, "b": 7.199, "c": 13.067}, "sites": [["Hg", "4a", 0, 0.1577, 0], ["I", "4a", 0, 0.111, 0.3618], ["Br", "4a", 0, 0.4158, 0.128]], "relaxed_in": "r²SCAN+rVV10", "starting_structure": "a calculated one from the Materials Project"}, "values": {"refractive_index_at_long_wavelengths": 2.2, "electronic_permittivity": 4.82, "refractive_index_at_589_nm": 2.31, "refractive_index_at_589_nm_by_polarisation": {"along a": 2.09, "along b": 2.44, "along c": 2.4}, "birefringence_at_long_wavelengths": 0.295, "birefringence_at_589_nm": 0.346, "abbe_number": 13, "onset_of_direct_absorption_at_1_per_μm_eV": 3.15, "onset_above_band_gap_eV": 0.19, "onset_of_direct_absorption_at_10_per_μm_eV": 3.62, "direct_absorption_at_589_nm_per_μm": 0, "efficiency_of_an_ideal_solar_cell_0.5_μm_thick_by_direct_absorption_percent": 3.2}, "ground_state": {"method": "r²SCAN+rVV10", "program": "dft", "energy_above_hull_meV_per_atom": 6, "magnetic_order": "none"}, "notes_on_the_results": {"notes": ["Every transition is moved up by 0.61 eV, which makes the least direct gap 2.98 eV, as in HSE06. The band gap in HSE06 is 2.96 eV, and without phonons nothing is absorbed between the two.", "The transition across r²SCAN+rVV10's least direct gap, at Γ, is weak: its Kane energy 2|p|²/m is 0.50 eV, as a mean over polarisations (0.00 along a, 1.3 along b and 0.26 along c). That is summed over the 2 transitions within about 0.03 eV of the lowest. The first transition at that point whose mean Kane energy is 1 eV or more lies 0.54 eV higher.", "Some polarisation reaches 1 per μm at 3.12 eV, and at 3.25 eV all of them do, a spread of 0.12 eV. By axis, it is first reached at 3.13 eV along a, 3.12 eV along b and 3.25 eV along c.", "Up to 10 eV, the mean ε₂, smoothed by 0.1 eV, has peaks of 4.5 at 4.4 eV, 11 at 6.2 eV and 5.6 at 7.4 eV.", "Sunlight (AM1.5G) offers 2.1 mA/cm² above the band gap of 2.96 eV, of which a film 500 nm thick on a mirror, with no reflection at its front, absorbs 1.3. With only the radiative loss of a perfect absorber with that gap, a film's efficiency would be 3.2%.", "Spin–orbit coupling, which is left out, narrows the least direct gap by 0.26 eV, and may move the onsets by as much. The Abbe number would be lower, with the edge so near to blue light."]}, "run_times": {"this_property": ["HSE06 single point with band energies (6 atoms, 50 k-points, bands at 6 k-points): 36 s on 16 vCPUs (AMD EPYC).", "r²SCAN+rVV10 single point with independent-particle optics (6 atoms, 96 k-points, 48-point k-mesh for the optics, 81 bands, k·p interpolation between the k-points): 52 s on 4 vCPUs (AMD EPYC).", "r²SCAN+rVV10 single point with independent-particle optics (6 atoms, 96 k-points, 1 k-point for the optics, 13 empty bands): 26 s on 4 vCPUs (AMD EPYC).", "Together these used 15 vCPU-minutes."]}}